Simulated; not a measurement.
{"formula": "SrPdP2O7", "space_group": "Imma", "property": "orbital make-up of the electronic states", "method": {"name": "r²SCAN, with Löwdin's projections of the states", "program": "our DFT code", "known_error": "In our tests on 61 crystals, our DFT code and VASP agreed within 0.05 eV on a centre and 1 point on a share nine times in ten, but another choice of orbitals often changes a share by 10 to 60% of itself, and typically moves a centre by 0.1 eV, or by 0.3 for an early metal's d and 0.7 for a metal's p."}, "notes": ["Our DFT code projects the states on free atoms' orbitals, made orthogonal by Löwdin's method, and our own script averages over energy, so counts and shares are approximate.", "A shell's centre is the mean energy of the middle 80% of its filled states, over all its element's atoms, and its marks are the means around their 10% and 90% points. Its count includes its share of the bonds, so a formally empty shell has one too.", "Energies are from the valence-band top, and states are counted down to −12 eV. A shell may have gaps between its marks, so its centre is a mean and needn't be a level. Weight in a distant band can pull a mark far out, and the centre too.", "The shares of the highest filled and the lowest empty state are means over any states that are degenerate with them. Those within 0.3 eV can differ, since a flatter band nearby can outweigh that state.", "The rest of the states lies in shells that aren't named, such as most elements' outer s, or in no orbital, as between the atoms. Most metals' empty p shells aren't projected on, so their neighbours' counts and shares take in part of that weight.", "The empty d shell of Sr is projected on for the shares, and not for the counts.", "The d shell of Sr is wide enough to take in part of the neighbours' states, so its weight in the filled states can be too high."], "caution": "Some of these results are doubtful; see the notes after them.", "structure": {"cell": {"a": 5.973, "b": 13.434, "c": 7.449}, "sites": [["Sr", "4a", 0, 0, 0], ["Pd", "4c", 0.25, 0.25, 0.25], ["P", "8h", 0, 0.1437, 0.553], ["O", "4e", 0, 0.25, 0.6533], ["O", "8h", 0, 0.0629, 0.6891], ["O", "16j", 0.2147, 0.1416, 0.4372]], "relaxed_in": "r²SCAN", "starting_structure": "a calculated one from the Alexandria database"}, "values": {"filled_shells": {"Pd 4d": {"electrons_per_atom": 8.6, "centre_eV": -2.75, "lower_mark_eV": -6.6, "upper_mark_eV": -1.1}, "P 3p": {"electrons_per_atom": 1.1, "centre_eV": -7.32, "lower_mark_eV": -10.5, "upper_mark_eV": -4.1}, "O 2p": {"electrons_per_atom": 5.0, "centre_eV": -5.01, "lower_mark_eV": -8.5, "upper_mark_eV": -2.7}}, "shares_within_0.3_eV_of_the_valence_band_top_percent": {"Pd 4d": 78, "O 2p": 15, "the rest": 6}, "shares_within_0.3_eV_of_the_conduction_band_bottom_percent": {"Pd 4d": 55, "O 2p": 33, "P 3p": 2, "Sr 4d": 1, "the rest": 9}, "shares_of_the_highest_filled_state_percent": {"Pd 4d": 79, "O 2p": 15, "the rest": 6}, "shares_of_the_lowest_empty_state_percent": {"Pd 4d": 56, "O 2p": 29, "P 3p": 3, "Sr 4d": 1, "the rest": 10}}, "ground_state": {"method": "r²SCAN", "program": "our DFT code", "energy_above_hull_meV_per_atom": 0, "magnetic_order": "none"}, "notes_on_the_results": {"notes": ["What a shell has below the lowest energy that is counted, as in the 2s bands of N, O and F, is left out, so its count can be short. That limit may run through a band here, so the marks and centres of P 3p may depend on it.", "The remaining notes are on the crystal's structure and ground state.", "In our tests on compounds of Rh, Ir, Pd, Pt or Au with oxygen or a halogen, so narrow a gap in r²SCAN was typically 45 to 65% narrower than HSE06's, which may itself be too wide."]}, "run_times": {"this_property": ["Our DFT code, r²SCAN single point with density of states, 2 runs (22 atoms, 6×6×6 k-mesh, 10×10×10 k-mesh for the density of states): 32 to 48 s each on 16 vCPUs (AMD EPYC).", "Of these, the runs added for the analysis of the shells (methods run: r²SCAN) used 13 vCPU-minutes.", "Of these, the runs added for the analysis of the band edges (methods run: r²SCAN) used 8.5 vCPU-minutes.", "A calculation may also rest on runs that weren't added for it."]}}